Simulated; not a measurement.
{"formula": "Mg4MnSe5", "space_group": "I-4", "property": "magnetocrystalline anisotropy and orbital moments", "method": {"name": "r²SCAN with spin–orbit coupling, in the projected form, by second variation", "program": "dft", "known_error": "On insulators with first-row d³ or high-spin d⁵ ions in our tests, it missed the measured anisotropy by up to 0.35 meV per magnetic atom. On eight of those in the DFT code, second variation missed by up to 0.13 meV, which was half of that crystal's measured value, and gave the wrong sign for one with a tiny anisotropy. r²SCAN has no unique form for spins that can tilt. On 60 random magnets with small cells, in the DFT code but with older PAW data and coarser k-meshes, the spin–orbit part in its multicollinear form, which we trust less, differed from the projected form's by a median of 21%, and had the other sign for 6. In the projected form, second variation came within 10% of self-consistent runs for 56 of the 58 of those that had both."}, "notes": ["These values belong to the calculated collinear order, which may well not be the real one, and another order would have others.", "The anisotropy is for 0 K, and includes the dipolar energy. We haven't tested the orbital moments against measurements.", "The remaining notes are on the crystal's structure and ground state.", "Without a U, the gap in r²SCAN+rVV10 of a compound with moments on an open d shell can be several times too narrow.", "r²SCAN+rVV10 can choose the wrong magnetic order, or give one to a crystal that really has none."], "caution": "The crystal's structure or ground state is in some doubt; see the notes after the results.", "values": {"anisotropy_constant_MJ_per_m3": 0.0006, "anisotropy_energy_meV_per_magnetic_atom": 0.001, "easy_axis": "[−0.31 1 0.70]", "hard_axis": "[0 −0.28 1]", "direction_is_clear_of_the_known_error": false, "orbital_moments_μB": {"spins along [−0.31 1 0.70]": {"Mn": 0.011}, "spins along [1 0.26 0.17]": {"Mn": 0.011}}}, "structure": {"cell": {"a": 9.348, "c": 5.913}, "sites": [["Mg", "8g", 0.1002, 0.2994, 0.4993], ["Mn", "2a", 0, 0, 0], ["Se", "2c", 0, 0.5, 0.25], ["Se", "8g", 0.0988, 0.8013, 0.7525]], "relaxed_in": "r²SCAN+rVV10", "starting_structure": "a calculated one, made by putting other elements into a structure from the Materials Project or the Crystallography Open Database and relaxing it with the learned potential PET-OMat"}, "ground_state": {"method": "r²SCAN+rVV10", "program": "dft", "energy_above_hull_meV_per_atom": 31, "magnetic_order": "antiferromagnetic", "kind_of_order_is_decided_in_this_method": false}, "notes_on_the_results": {"notes": ["In the calculated order, spins are opposed in all of the Mn–Mn pairs at 5.91 Å and in half at 7.24 Å. The real crystal's pattern can be another.", "Spin–orbit coupling is added to the collinear state by second variation. In r²SCAN the spin moments within atomic spheres are Mn ±4.32 μB. Without spin–orbit coupling, and on a rough k-mesh, the gap is about 2.9 eV.", "The easiest direction comes out as [−0.31 1 0.70]. Spins along [1 0.26 0.17] cost 0.0010 meV per magnetic atom more, and along [0 −0.28 1], the hardest, 0.0209. The barrier between the first two is K = 0.0006 MJ/m³, to within about 0.0001 from the k-points and their smearing. K is less than semilocal functionals usually miss by in an insulator, so which direction is easier isn't settled. The order has less symmetry than the crystal, and this is for the domain whose spins are reversed by the shortest step along [1 1 −1] and kept by that along [111].", "In meV per magnetic atom, the energy along [1 0.26 0.17] less that along [−0.31 1 0.70] is made of +0.0005 from spin–orbit coupling in second variation and +0.0006 from the dipolar fields between the atoms (without a sample's shape). Half the change in each element's spin–orbit energy is Mg +0.0000, Mn +0.0002, Se +0.0002. That splits what two elements cause together equally between them, and would add up to the first part if second order were exact.", "Orbital moments are means over a site's atoms, projected on orthogonalised (Löwdin) atomic orbitals, in second variation, and positive where parallel to the atom's spin.", "The dipolar part is summed over the spin density of the run without spin–orbit coupling. It leaves out each atom's field on itself, taking an atom to be all the points that lie nearest to it.", "In its projected form, r²SCAN sees the spin density only along the direction that is being tested, so a tilt of the spins away from that direction has no exchange field.", "The finest k-mesh has 192 points, with a smearing of 0.05 eV. The directions are compared by their free energies at that smearing. The PAW data and the cutoff, of 528 eV, are the defaults of the DFT code.", "The remaining notes are on the crystal's structure and ground state.", "The magnetic order is undecided, since the lowest states are too close to rank with confidence.", "The gap depends on the order: in r²SCAN+rVV10 and on the same k-points, another state, with a net moment of 5.0 μB per formula unit, has a gap that is 0.21 eV narrower."]}, "run_times": {"this_property": ["r²SCAN single point (20 atoms, 24 k-points, spin-polarised): 25 s on 8 vCPUs (Intel Xeon).", "NumPy and SciPy, dipolar sum over the spin density: 17 s on 8 vCPUs (Intel Xeon).", "r²SCAN single point with force-theorem magnetic anisotropy, continued from the converged state, 2 runs (20 atoms, 24 k-points, spin-polarised): 2.9 min and 10 min (192-point k-mesh for the non-self-consistent bands) on 8 vCPUs (Intel Xeon).", "Together these used 1.8 vCPU-hours."]}}